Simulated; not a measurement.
{"formula": "V3Ge", "space_group": "Pm-3n", "property": "the elastic constants, and the bulk, shear and Young's moduli, in HSE06", "method": {"name": "small strains in HSE06, starting from the crystal as relaxed in HSE06", "program": "dft", "run_in": "HSE06", "as_run": ["There are no elastic constants in HSE06. It has moments and next to no gap there, and r²SCAN doesn't end in one state on the two k-meshes, so it can't correct for the coarse one."], "in_general": "The crystal is relaxed in HSE06, with D3 dispersion if its ground state is in HSE06+D3 or has layers, chains or molecules, and strained slightly along each independent direction, in its magnetic order. Each cell's atoms are relaxed on a coarse k-mesh, and r²SCAN's change of stress on a fine one corrects for that, except in magnetic, correlated or nearly gapless insulators. The moduli are Hill's means at 0 K. The DFT code relaxes the crystal and each strained cell's atoms, and gives the stresses. Our own scripts combine them and fit the constants."}, "structure": {"cell": {"a": 4.748}, "sites": [["V", "6c", 0.25, 0, 0.5], ["Ge", "2a", 0, 0, 0]], "relaxed_in": "HSE06", "starting_structure": "a measured one from the Crystallography Open Database"}, "values": {"bulk_modulus_in_HSE06_in_GPa": null, "shear_modulus_in_HSE06_in_GPa": null, "Young's_modulus_in_HSE06_in_GPa": null}, "notes_on_the_results": {"notes": ["There are no elastic constants in HSE06. It has moments and next to no gap there, and r²SCAN doesn't end in one state on the two k-meshes, so it can't correct for the coarse one."], "on_the_method": {"caveats": ["Its ground state is ferrimagnetic by opposed spins, unequal in size or number, on sites that are all alike in the starting structure."]}}}